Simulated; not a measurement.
{"formula": "SrAu2S2", "space_group": "I4_1/amd", "property": "point defect", "of": {"defect": "Au vacancy"}, "method": {"name": "r²SCAN+rVV10 supercell at one k-point, searched from several starting structures in PBEsol, corrected for its size, and set against HSE06's band edges", "program": "VASP 6.6.1, with our DFT code for the band edges and the permittivity, and pydefect 0.10.1 for the correction"}, "notes": ["Charges from +1 to −1 were calculated, in a supercell of 50 atoms whose images lie 11.6 Å apart. There, at one mean-value k-point, away from Γ, VASP relaxed eight defect structures with PBEsol, and then, with r²SCAN+rVV10, the best at each charge that the defect held. A relaxation stops, often at its first step in the second functional, once it is predicted to gain under 4 meV more in the first or 8 meV in the second, and that gain is counted. One that runs out of steps may have up to 50 meV left. The size correction (after Kumagai and Oba) uses a static permittivity of 10.6 to 13.2 by axis.", "The remaining notes are on the crystal's structure and ground state.", "The gap in r²SCAN+rVV10 is typically 20 to 30% too narrow, by our tests.", "With spin–orbit coupling a gap in r²SCAN+rVV10 is usually too narrow, so it needn't be nearer the real one than the gap without."], "caution": "Some of these results are doubtful; see the notes after them.", "structure": {"origin_choice": 2, "cell": {"a": 6.139, "c": 12.59}, "sites": [["Sr", "4a", 0, 0.75, 0.125], ["Au", "8d", 0, 0, 0.5], ["S", "8e", 0, 0.25, 0.1123]], "relaxed_in": "r²SCAN+rVV10", "starting_structure": "a calculated one, made by putting other elements into a structure from the Materials Project or the Crystallography Open Database and relaxing it with the learned potential PET-OMat"}, "values": {"host_band_gap_eV": 2.43, "stable_charges": [1, -1], "transition_levels": [{"charges": "+1/-1", "above_valence_band_eV": 0.44, "below_conduction_band_eV": 1.99}], "formation_energy_with_fermi_level_at_valence_band_top_eV": {"+1": 0.63, "-1": 1.51}, "formation_energy_with_fermi_level_in_mid_gap_eV": 0.29, "growth_for_these_energies": {"favours_the_defect": "most", "chemical_potentials_from_elements_at_0_K_eV": {"Au": 0.0}, "in_equilibrium_with": ["the phases into which the crystal would decompose, in its place", "elemental Au"]}}, "ground_state": {"method": "r²SCAN+rVV10", "program": "our DFT code", "energy_above_hull_meV_per_atom": 6, "magnetic_order": "none"}, "notes_on_the_results": {"notes": ["Aligned by the mean electrostatic potential, HSE06's valence-band top lies 0.41 eV below r²SCAN+rVV10's, and its conduction-band bottom 0.23 eV above r²SCAN+rVV10's, whose gap is 1.79 eV with the supercell's settings. These values leave out spin–orbit coupling, which narrows the ground state's gap by 0.19 eV. Unless it is said below, a deep level stays put while those edges move, so its depth changes by that edge's shift.", "The level (+1/−1) takes more than one electron at once (negative U), and there the charge 0 lies 0.14 eV higher with its hole self-trapped (and its self-interaction taken out).", "At a charge of −1, its 2 nearest S (at first 2.32 Å away) move about 0.1 Å inwards. At a charge of +1, one S atom nearby moves 1.3 Å towards the site, and then has 1 S at 2.13 Å and 1 Au at 2.29 Å, while one other S atom moves 1.3 Å towards the site.", "These energies put the crystal 6 meV per atom above its competing phases of other formulas, which is within the functional's error, so it is taken as level with them, which narrows the chemical potentials' range or fixes them.", "The following capture's numbers are only for information, and aren't settled, since one of its two states is never stable. At a charge of 0 the defect can capture an electron from the conduction-band bottom, which frees 2.13 eV. The atoms then move, by 4.0 amu^½ Å in mass-weighted distance, and give 0.37 eV to phonons, so the emission peaks at 1.76 eV. Of that relaxation, 0.17 eV is the correction for the cell's size, mostly for the ions' polarisation beyond it. The motion and its forces are only those within the cell. By the forces that set off that motion, the phonons' mean energy is 21 meV, and so the Huang–Rhys factor is 17. That makes the band 0.21 eV wide at half its height in the cold, and 0.33 eV at 300 K. The two states' parabolas cross 2.1 eV up, which is the classical barrier to capture without light. Any error in HSE06's gap passes into these energies. This capture is at the level (0/−1), 0.30 eV above the valence-band top and 2.13 eV below the conduction-band bottom. That isn't among the levels above, since the state at a charge of 0 misses being stable by 0.14 eV where it comes nearest. In that state the hole traps itself. 39% of its orbital is on one S, with 32% in all on two Au, up to 4.8 Å away. The S's bond to Au, of 2.30 Å, shortens by 0.05 Å, and its 3 bonds to Sr, of 2.92 to 2.97 Å, lengthen by between 0.10 and 0.16 Å.", "With the Fermi level at the valence-band top, the formation energy is 1.21 eV at a charge of 0. By these runs that charge is never stable.", "With the Fermi level less than 0.92 eV below the conduction-band bottom its energy is below zero, so it would form until it had pushed the Fermi level back.", "Only the nearest neighbours are listed, so longer bonds may be left out. HSE06 often makes so wide a gap too narrow, by a few tenths of an eV or, in the widest, by over 2 eV, so levels may lie further from one edge or both than is given, and one just inside the true gap may be missed. The edges' error also passes into the formation energies of charged states, and of those with a shallow or localised carrier."], "on_the_method": {"known_error": "This sort of defect wasn't checked systematically, but donors' levels deeper than 0.1 eV were 0.4 eV from measured ones on average, and anion vacancies' 0.6 eV; formation energies were 0.5 eV off for Schottky and Frenkel pairs, nearly all in halides, and a like calculation of neutral oxygen vacancies was 0.8 eV off."}}, "run_times": {"this_property": ["Our DFT code, r²SCAN single point, 2 runs (10 atoms): 11 s (36 k-points) and 11 s (144 k-points) on 4 vCPUs (AMD EPYC).", "Our DFT code, r²SCAN single point with band energies, 2 runs (10 atoms, 36 k-points): 9 s (bands at 19 k-points) and 16 s (bands at 49 k-points) on 4 vCPUs (AMD EPYC).", "Our DFT code, HSE06 single point with band energies (10 atoms, 75 k-points, bands at 2 k-points): 58 s on 16 vCPUs (AMD EPYC).", "Our DFT code, r²SCAN single point with band energies (10 atoms, 75 k-points, bands at 4 k-points): 7 s on 4 vCPUs (AMD EPYC).", "Our DFT code, r²SCAN DFPT Γ-point phonons, permittivity and Born charges with their ground state (10 atoms, 75 k-points, further k-points of its own for the field's response): 44 s on 16 vCPUs (AMD EPYC).", "pydefect, finite-size charge corrections, 10 runs: 1 to 2 s each on 4 vCPUs (Intel Xeon), summing to 18 s.", "Its runs, timed or not, include those on the perfect crystal, and any on an element, but not those behind its hull of competing phases."]}}